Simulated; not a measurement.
{"fragment": "Al(CH3)Cl2", "formula": "AlCH3Cl2", "face": "Rh(211)", "about": "Part of a network of reactions for the thermal atomic layer deposition of Rh on itself. The slab was cut from the crystal at rev-vdW-DF2's lattice (a = 3.811 Å), and is 8.4 Å thick, with its lowest 50% of atoms held. It has (111) terraces three atoms wide, between (100) steps. In rev-vdW-DF2's tests of this slab with Cl, CO and an adatom, a finer k-mesh than the energies' moved an energy of adsorption by up to 0.02 eV (1.3%), a wider cell (where the site was the same) by 0.006 eV (0.4%), and more held layers by 0.03 eV (1.7%), where the percentages are of those energies' mean size. The clean slab has no moment in rev-vdW-DF2, but r²SCAN+rVV10 has a magnetic state that is 2 meV an atom lower, which isn't used.", "method": "Plane-wave PAW DFT. rev-vdW-DF2 made the structures and vibrations, from starts that learned potentials proposed, and r²SCAN+rVV10, optB88-vdW and RPBE are single points on those structures. optB88-vdW is close kin to rev-vdW-DF2, so their agreement shows little, and RPBE has no dispersion, so it binds large fragments too weakly. A star marks what is adsorbed. Each fragment is alone in its cell on a clean face, where a film that grows is crowded and rough. Energies are electronic, with no zero-point energy unless they say so. The slab is Rh72, with its lowest 36 atoms held, in a cell of 1.07 nm² by 25 Å, with a dipole correction. Its k-mesh is 2×2 shifted for structures and 3×3 for energies, which are extrapolated from a Gaussian smearing of 0.2 eV. Each energy had a search for lower electronic states. rev-vdW-DF2's also tested for a magnet, and the other methods have spin only where it found one. Free molecules and solids were relaxed in rev-vdW-DF2 too, in cells and meshes of their own, and each method has one cutoff for them and the slab. Atoms count as bonded within 1.22 times the sum of their covalent radii plus 0.1 Å, and hollows of different stacking aren't told apart. Wavenumbers are with the slab held still, so by the reduced mass the stretch of a bond to one of its atoms is too low, by up to about half where that atom is much the lighter.", "search": "The learned potential PET-MAD relaxed 112 starts, which were made by docking it at random sites. It then tried 64 changes to the lowest. Another learned potential relaxed 144 more starts. DFT relaxed 5 of the proposed structures.", "known_errors": ["Against 9 binding energies of H, O and small molecules on Ru, Rh and Ir, derived from measurements, the mean absolute error was 0.33 eV (29% of the mean size) in rev-vdW-DF2, 0.49 (43%) in r²SCAN+rVV10, 0.33 (29%) in optB88-vdW and 0.29 (25%) in RPBE. In rev-vdW-DF2, all of them were too strong. RPBE's error is mostly that of NH₃ and two alkanes, which it binds too weakly or not at all. In rev-vdW-DF2, 7 differences between them of over 0.2 eV (0.61 on average) were 25% off, and 100% had the right sign. So rev-vdW-DF2 missed our pass mark (0.2 eV and 25%, with differences under 50% off and 85% right in sign). Trends between faces are barely tested. No measured case had a halogen, a precursor or a large ligand, or was on Mo or a compound.", "In all 26 whole reactions that were checked against tabulated enthalpies (of metal halides, carbonyls and RuO₄), all four methods put the way from the gaseous precursor to the film too far uphill, by a mean 1.6 to 1.9 eV a molecule (47% to 57% of the mean size). Their spread doesn't show this error, and how it's shared among the steps is unknown.", "A random 75 early fragments were searched again, about three times as hard and from another seed. In rev-vdW-DF2 that found a state over 0.1 eV lower (3% of a mean formation energy) in 6 of them, by at most 0.8 eV. The larger ones among them had had about 50 to 65 starts on PET-MAD, where later ones have 112."], "first_starts_that_became_something_else_on_PET-MAD": {"Al(CH3)* + 2 Cl*": 21, "AlCl2* + CH3*": 15, "Al(CH3)Cl* + Cl*": 8, "AlCl* + CH3* + Cl*": 5}, "adsorption_energy_eV": {"reaction": "Al(CH3)Cl2(g) → Al(CH3)Cl2*", "rev-vdW-DF2": -2.78, "r²SCAN+rVV10": -3.3, "optB88-vdW": -2.68, "RPBE": -1.35, "range": "1.95 eV, 77% of their mean size (0.62 eV without RPBE)", "signs": "agree"}, "formation_energy_eV": {"reaction": "Al(solid) + CH4(g) + 2 HCl(g) → Al(CH3)Cl2* + 1.5 H2(g)", "rev-vdW-DF2": -4.31, "r²SCAN+rVV10": -4.85, "optB88-vdW": -4.46, "RPBE": -2.77, "range": "2.08 eV, 51% of their mean size (0.54 eV without RPBE)", "signs": "agree"}, "desorption": {"about": "Whole, by detailed balance with an ideal gas, assuming that every collision sticks with no barrier, on 15 sites a nm². It may react sooner. The adsorbate's atoms vibrate harmonically on a rigid slab, with imaginary modes and those under 50 cm⁻¹ raised to that, which understates the entropy of what is loosely bound.", "°C": [200, 300, 400], "rev-vdW-DF2_zero_point_change_on_adsorbing_eV": 0.0, "free_energy_of_adsorption_at_10_Pa_eV": {"rev-vdW-DF2": [-1.43, -1.15, -0.88], "r²SCAN+rVV10": [-1.95, -1.68, -1.41], "optB88-vdW": [-1.32, -1.05, -0.78], "RPBE": [0.0, 0.27, 0.54]}, "log10_rate_constant_per_s": {"rev-vdW-DF2": [-11.3, -6.3, -2.8], "r²SCAN+rVV10": [-16.9, -10.9, -6.7], "optB88-vdW": [-10.2, -5.4, -2.0], "RPBE": [3.9, 6.3, 7.9], "range": [20.8, 17.2, 14.6], "range_without_RPBE": [6.7, 5.5, 4.7]}}, "in_rev-vdW-DF2": {"bonded": "Al to 5 Rh; C to 1 Rh; Cl to 1 Rh (×2)", "bonds_to_the_slab_Å": {"Al1–Rh(s)": [2.49, 2.6, 2.6, 2.71, 2.72], "C2–Rh(s)": [2.18], "Cl6–Rh(s)": [2.42], "Cl7–Rh(s)": [2.42]}, "own_bonds_Å": {"Al1–C2": 2.28, "C2–H3": 1.1, "C2–H4": 1.1, "C2–H5": 1.12, "Al1–Cl6": 2.33, "Al1–Cl7": 2.32}, "bader_charge_e": 0.49, "bader_charges_e": {"Al1": 2.13, "C2": -0.4, "H3": 0.03, "H4": 0.03, "H5": -0.03, "Cl6": -0.64, "Cl7": -0.64}, "work_function_eV": {"clean": 5.15, "with_it": 5.07}, "d_band_centre_of_the_bonded_atoms_when_clean_eV": -1.76, "largest_move_of_a_slab_atom_Å": 0.27, "wavenumbers_cm-1": "45 57 86 102 138 152 196 202 224 227 313 350 408 668 697 1225 1349 1404 2805 2921 2988", "poses_and_their_eV_above_it_on_the_structures_mesh": [["Al to 5 Rh; C to 1 Rh; Cl to 1 Rh (×2)", 0.0], ["Al to 4 Rh; C to 1 Rh; Cl to 1 Rh (×2)", 0.24]], "structure_Å": "Al1 0.00 0.00 0.80; C2 1.32 1.61 1.73; H3 2.37 1.44 2.02; H4 0.99 2.63 2.01; H5 0.75 0.97 2.45; Cl6 -1.91 0.34 2.08; Cl7 0.72 -1.79 2.08; Rh(s) -1.06 0.86 -1.41; Rh(s) 1.06 -0.87 -1.41; Rh(s) 1.37 1.67 -0.45; Rh(s) -2.47 -0.86 0.06; Rh(s) -0.34 -2.59 0.06"}, "doubts": ["Some of these results are doubtful; see the notes after them."], "notes_on_the_results": {"doubts": ["In DFT 3 of its 5 starts didn't stay whole, and the lowest of those became AlCl2* + CH3*, so this minimum may be a high and short-lived one, whose energy is no guide to how strongly the face binds it."]}, "run_times": ["a search for a fragment's poses with the learned potential PET-MAD (79 atoms): 1,117 s on 16 vCPUs (Intel Xeon).", "relaxations with a learned potential, and not DFT (79 atoms): 9 s on one shared H100.", "rev-vdW-DF2 relaxation of a slab, 6 runs (72 to 79 atoms): 34 to 320 s each on 16 vCPUs (AMD EPYC, Intel Xeon).", "rev-vdW-DF2 single point on a slab, with a search for lower electronic states, 3 runs (72 to 79 atoms): 25 to 921 s each on 16 vCPUs (AMD EPYC, Intel Xeon).", "r²SCAN+rVV10 single point on a slab, with a search for lower electronic states, 2 runs (72 to 79 atoms): 122 to 250 s each on 16 vCPUs (AMD EPYC).", "optB88-vdW single point on a slab, with a search for lower electronic states, 2 runs (72 to 79 atoms): 38 to 70 s each on 16 vCPUs (AMD EPYC).", "RPBE single point on a slab, with a search for lower electronic states, 2 runs (72 to 79 atoms): 29 to 44 s each on 16 vCPUs (AMD EPYC).", "rev-vdW-DF2 force constants of an adsorbate by finite differences in the DFT code, 2 runs (79 atoms): 325 to 469 s each on 16 vCPUs (AMD EPYC)."]}